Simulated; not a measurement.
{"formula": "TiPd2", "space_group": "I4/mmm", "property": "surface energy and work function", "of": {"face": "(1 1 0)", "termination": "TiPd2, with TiPd2 at 2.29 Å beneath it as cut"}, "method": {"name": "r²SCAN on a slab", "program": "dft", "known_error": "In our r²SCAN tests, work functions were 0.2 eV too low on average and up to 0.7 (37 faces of 16 crystals), and five elements' mean surface energies within 21% of measurement; compounds' are untested."}, "notes": ["The surface stress is rough: in our test on one face of a metal, it went from 0.8 to 1.9 N/m with the mesh and the thickness.", "The cut breaks 20.1 Ti–Pd (2.67 Å), 10.0 Pd–Pd (2.80 Å) and 10.0 Ti–Ti (3.24 Å) bonds per nm², for the two new faces together.", "The slab is bare and stoichiometric. A learned potential (PET-OMat) chose its cut and starting positions, from which r²SCAN relaxed it. A reconstruction may have been missed, and no other thickness was tried."], "structure": {"cell": {"a": 3.244, "c": 8.681}, "sites": [["Ti", "2a", 0, 0, 0], ["Pd", "4e", 0, 0, 0.3429]], "relaxed_in": "r²SCAN", "starting_structure": "a calculated one from the Materials Project", "slab": {"atoms": 21, "thickness_A": 16.1, "surface_cell": {"a": 4.59, "b": 4.91, "gamma": 117.9}}}, "values": {"surface_energy_J_per_m2": 1.64, "work_function_eV": 4.43, "tensile_surface_stress_averaged_over_directions_N_per_m": 1.2, "outer_atoms_move_out_from_slab_middle_A": {"Ti": -0.08, "Pd": -0.07}}, "ground_state": {"method": "r²SCAN", "program": "dft", "energy_above_hull_meV_per_atom": 0, "magnetic_order": "none"}, "run_times": {"this_property": ["The learned potential PET-OMat, first guess at the structure, which DFT may not use (3 atoms): 15 s on 4 vCPUs (AMD EPYC).", "The learned potential PET-OMat, screening and relaxations of candidate slabs, 3 runs (at most 112 atoms): from 22 s (1 face) to 71 s (12 faces) on 16 vCPUs, summing to 2.0 min.", "r²SCAN relaxation in a fixed cell, 3 runs (cell with vacuum, 4 steps): from 37 s (12 atoms, 144 k-points) to 91 s (15 atoms, 144 k-points) on 16 vCPUs, summing to 2.8 min.", "r²SCAN single point, 4 runs: from 17 s (3 atoms, 4,335 k-points) to 41 s (12 atoms, 289 k-points, cell with vacuum) on 4 vCPUs (AMD EPYC), summing to 1.9 min.", "r²SCAN single point, 2 runs (cell with vacuum): 19 s (15 atoms, 289 k-points) and 38 s (21 atoms, 144 k-points) on 16 vCPUs.", "Together these used 1.7 vCPU-hours.", "These runs were for 3 cuts of its faces together."]}}